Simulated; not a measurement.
{"property": "adsorption energy", "adsorbate": "C4F8", "adsorbate_name": "octafluorocyclobutane", "adsorbate_formula": "C4F8", "surface": "bare monoclinic HfO₂(001)", "series": ["Adsorption of the fluorocarbons on bare monoclinic HfO₂(001), changing the carbon frame", "Adsorption of C4F8 on monoclinic HfO₂(001), changing how the surface is ended"], "definition": "The energy of the slab with one adsorbate, less those of the relaxed clean slab and the free adsorbate, so that a negative one means binding. It has no zero-point, thermal or spin–orbit term.", "method": "Plane-wave PAW DFT, with a dipole correction and Gaussian smearing of 0.01 eV, extrapolated to none. r²SCAN+rVV10 relaxed the slabs at a cutoff of 570 eV with the Γ point. rev-vdW-DF2, RPBE-D3, HSE06-D3 and ωB97M-V are self-consistent single points on those structures, at 510 eV (570 for ωB97M-V). D3 is the dftd3 library's, with zero damping for RPBE and Becke–Johnson damping for HSE06. The free adsorbate is in a box, at Γ, relaxed from a conformer that the learned potential OrbMol chose. The DFT code's cutoffs are the middle of a smooth edge, and its single points have its search for lower electronic states. The slab's runs have no spin, and that with the adsorbate was tested for a magnetic state.", "slab": "The slab was cut from the bulk crystal, with 4 trilayers, of which the lowest is held. Its back is bare and relaxed. Its cell has 64 O and 32 Hf, and one adsorbate on one side, which is 0.95 per nm².", "search": "The learned potential PET-MAD with D3 and another learned potential proposed poses from 240 starts and 48 further moves. DFT took a few steps in 10 trials, and went on to relax 3. The search was for the whole molecule, and didn't look for its reactions, whose products may lie much lower. Starts were put in contact, so a barrier may lie between the gas and a structure here.", "known_errors": "Against 25 measured energies of small molecules on bare MgO, TiO₂ and ZnO, r²SCAN+rVV10 passed our check. It missed them by 0.12 eV on average (20% of their mean), always binding too strongly, and changes between like cases by 0.08 eV (23%). The other methods' errors in the energies were 9% in rev-vdW-DF2, 17% in RPBE-D3, 24% in HSE06-D3 and 19% in ωB97M-V. None of those adsorbates had F, so this case counts as unchecked. In 76 adsorptions of molecules on silicon and, less often, its oxide and nitride, mostly weak ones, the mean differences from our values corrected to CCSD(T) were 8% (0.05 eV) for r²SCAN+rVV10, 10% for rev-vdW-DF2, 12% for ωB97M-V, 15% for RPBE-D3 and 17% for HSE06-D3. In 70 random cases, two searches that were at least as thorough as this one differed by over 0.05 eV in five (by up to 1.2 eV, or about 50%), and in a sixth only one of them found a minimum with the molecule whole. So a lower structure is missed in a few per cent or more. In 25 cases, 1.3 to 2 times the area moved the energy by 0.02 eV on average (1%), and 0.19 at most. In 27 cases on nine crystalline faces, a slab half as thick again moved it by 0.01 eV on average (1%) and 0.08 at most, but on rutile TiO₂(110) the thickness moved it by up to 0.3 eV (12%).", "notes": ["The energies here count from a higher, metastable form."], "adsorption_energy_eV": {"r²SCAN+rVV10": -0.88, "rev-vdW-DF2": -0.49, "RPBE-D3": -0.18, "HSE06-D3": -0.7, "ωB97M-V": -0.78}, "agreement": "The 5 functionals agree on the sign. They span 0.70 eV, or 80% of r²SCAN+rVV10's value.", "in_r²SCAN+rVV10": {"geometry": {"about": "A bond here is a distance within 0.4 Å of the sum of two covalent radii, or 0.3 Å with H.", "binding": "2 of its F are each bonded to 1 Hf of the surface. Within the slab 1 Hf–O bond opened and 1 Hf–O bond formed.", "bonds_to_the_surface": {"adsorbate F (which had bonds to 1 C) to surface Hf (which had bonds to 5 O)": {"ang": [2.39, 2.54], "bond_index_ICOBI": [0.17, 0.13]}}, "height_of_its_lowest_F_over_the_outermost_O_ang": 0.97, "its_most_changed_bonds_free_and_adsorbed_ang": {"C–F": [[1.331, 1.388], [1.34, 1.371], [1.34, 1.311], [1.331, 1.313]], "C–C": [[1.57, 1.581], [1.57, 1.564], [1.57, 1.575], [1.57, 1.573]]}, "largest_move_in_the_slab_but_for_H_ang": {"O": 1.77}, "shortest_distance_to_its_periodic_images_ang": 5.84}, "parts_of_the_energy_eV": {"straining_the_slab": 0.21, "straining_the_adsorbate": 0.12, "between_its_periodic_images_without_the_slab": 0.0, "joining_the_two_in_those_shapes": -1.21}, "rVV10's_term_within_the_whole_eV": -0.43, "bader_charges_e": {"net_on_the_adsorbate's_atoms": -0.02, "at_its_closest_bonds_before_and_after": {"adsorbate F (which had bonds to 1 C)": [-0.66, -0.69], "surface Hf (which had bonds to 5 O)": [2.65, 2.62]}}, "dipole_of_the_free_adsorbate_debye": 0.0, "shift_of_the_vacuum_level_on_adsorption_eV": -0.68, "other_relaxed_structures": [{"binding": "2 of its F are each bonded to 1 Hf of the surface.", "closest_bonds": ["adsorbate F (which had bonds to 1 C) to surface Hf (which had bonds to 5 O), 2.49 Å", "adsorbate F (which had bonds to 1 C) to surface Hf (which had bonds to 5 O), 2.67 Å"], "energy_from_the_same_zero_eV": -0.73}], "structure": {"about": "In Å, from the slab's nearest atom, with z along the outward normal.", "cell_ang": [[10.179, 0.0, 0.0], [0.0, 10.368, 0.0], [0.0, 0.0, 31.0]], "adsorbate": ["F 0.47 1.06 3.85", "C 0.95 -0.02 3.28", "F 1.47 0.28 2.05", "C -0.01 -1.25 3.14", "F -1.15 -1.18 3.79", "F -0.26 -1.54 1.80", "C 1.09 -2.19 3.76", "F 1.68 -2.97 2.86", "F 0.67 -2.91 4.80", "C 1.94 -0.91 4.13", "F 1.82 -0.61 5.43", "F 3.20 -0.91 3.76"], "nearest_atoms_of_the_slab": ["Hf 0.00 0.00 0.00", "O -0.48 -1.72 -0.96", "O 1.49 1.05 -0.66", "O -0.99 -4.19 0.94", "O -1.14 1.16 1.00", "O 3.61 -1.51 0.85", "Hf -2.10 -2.86 -0.19", "O 4.16 1.26 0.94", "O -3.31 -1.52 0.59", "Hf 2.96 2.36 -0.16", "O 1.59 -3.98 -0.56", "Hf 3.42 -3.07 -0.28", "O 4.31 -4.46 0.90", "O 1.75 3.70 0.67"]}}, "orbital_levels_from_the_vacuum_eV": {"about": "A thin slab's edges differ from a thick crystal's, and may be those of either face. An empty level within 1.2 eV of the vacuum is left out.", "r²SCAN+rVV10": {"clean_slab_over_the_whole_zone": {"highest_filled": -7.39, "lowest_empty": -3.16}, "free_adsorbate": {"highest_filled": -8.22, "lowest_empty": -1.9}, "with_the_adsorbate_on_the_mesh": {"highest_filled": -6.66, "lowest_empty": -2.83, "shares_of_those_on_the_adsorbate": [0.0, 0.93]}}, "HSE06": {"clean_slab_over_the_whole_zone": {"highest_filled": -8.09, "lowest_empty": -2.76}, "free_adsorbate": {"highest_filled": -9.23, "lowest_empty": -1.52}, "with_the_adsorbate_on_the_mesh": {"highest_filled": -7.38, "lowest_empty": -2.39, "shares_of_those_on_the_adsorbate": [0.0, 0.92]}}}, "runs_below": "They are those on the slab with its adsorbate, and any that ran out of memory. The references' had like inputs, and are left out with their warnings. The first steps were stopped after six on purpose, which the DFT code can call a failure.", "run_times": ["relaxations with a learned potential, and not DFT (108 atoms): 41 s on one shared H100.", "search for poses with the learned potential PET-MAD-S 1.6.0 and D3 (108 atoms): 1,145 s on 16 vCPUs (AMD EPYC).", "r²SCAN+rVV10 first steps from several poses in the DFT code, 3 runs (108 atoms): 378 to 507 s each on 8 vCPUs (AMD EPYC, Intel Xeon).", "r²SCAN+rVV10 relaxation, 2 runs (108 atoms): 41 to 838 s each on 8 vCPUs (AMD EPYC, Intel Xeon).", "r²SCAN+rVV10 single point, 2 runs (108 atoms): 388 to 692 s each on 8 vCPUs (AMD EPYC, Intel Xeon).", "rev-vdW-DF2 and RPBE single points (108 atoms): 170 s on 8 vCPUs (Intel Xeon).", "HSE06 single point (108 atoms): 1,285 s on 8 vCPUs (Intel Xeon).", "run in the DFT code that needed more memory: 853 s on 8 vCPUs (AMD EPYC).", "ωB97M-V single point (108 atoms): 1,095 s on 16 vCPUs (AMD EPYC)."]}